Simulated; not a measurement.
{"formula": "VTe", "space_group": "P4/nmm", "property": "dielectric response", "method": {"name": "r²SCAN+U+rVV10 (U = 1 eV on V) finite displacements for the vibrations and the Born charges, by forces and Berry phases, and PBEsol+U (U = 2.4 eV on V) perturbation theory for the electronic permittivity, at 0 K, in its magnetic order and averaged over that order's domains", "program": "our DFT code", "known_error": "In our tests on magnetic insulators, nearly all with a U, PBEsol's electronic permittivity on its own structures was typically 17% above the measured one (17 crystals, whose mean errors ran from 5 to 40%), and in CrN, where it stood in as it does here, both permittivities were about 35% above those of one measured film, but no tested crystal was made of layers or chains."}, "notes": ["The indices and the reflectance, at normal incidence, hold well below the gap and above the vibrations, and the polarisability is by Clausius and Mossotti's relation. A single permittivity is a mean over directions, and the single index and the reflectance follow from the mean electronic permittivity. The principal indices are listed lowest first, and the birefringence is their spread.", "Tensors have x along a and y in the plane of a and b.", "The listed frequencies are harmonic, at Γ and transverse, with each degenerate set given once. Stability away from Γ wasn't calculated.", "The static permittivity is for a cell that keeps its shape, so it leaves out any part from a piezoelectric strain.", "The values leave out spin–orbit coupling.", "The remaining notes are on the crystal's structure and ground state.", "r²SCAN+rVV10 can choose the wrong magnetic order, or give one to a crystal that really has none."], "caution": "Some of these results are doubtful; see the notes after them.", "values": {"static_permittivity": 14.6, "electronic_permittivity": 14.2, "ionic_permittivity": 0.41, "refractive_index": 3.76, "principal_refractive_indices": [2.793, 3.522, 4.717], "birefringence": 1.923, "reflectance_below_the_gap": 0.336, "electronic_polarisability_Å3_per_formula_unit": 11.1, "static_permittivity_tensor": [[7.88, 0, 0], [0, 13.5, 0], [0, 0, 22.3]], "electronic_permittivity_tensor": [[7.8, 0, 0], [0, 12.4, 0], [0, 0, 22.2]], "born_charges_e": [{"site": "V", "mean": 0.67, "tensor": [[0.37, 0.3, 0], [0.36, 1.34, 0], [0, 0, 0.29]]}, {"site": "Te", "mean": -0.67, "tensor": [[-0.37, 0, -0.18], [0, -1.34, 0], [-0.26, 0, -0.29]]}], "infrared_active_frequencies_cm-1": [79, 134, 199, 199, 208, 226, 259], "permittivity_that_each_adds": [0.0, 0.0, 0.02, 0.23, 0.13, 0.01, 0.02], "other_optical_frequencies_cm-1": [83, 258], "highest_polar_longitudinal_frequency_cm-1": 260}, "structure": {"origin_choice": 2, "cell": {"a": 3.893, "c": 6.714}, "sites": [["V", "2a", 0.75, 0.25, 0], ["Te", "2c", 0.25, 0.25, 0.2773]], "relaxed_in": "r²SCAN+rVV10", "starting_structure": "a calculated one from the Alexandria database"}, "ground_state": {"method": "r²SCAN+rVV10", "program": "our DFT code", "energy_above_hull_meV_per_atom": 307, "magnetic_order": "antiferromagnetic"}, "repeats": [{"of": "the dielectric response", "report": ["The electronic permittivity wasn't repeated. The repeat of the ions' part gave nothing. In r²SCAN+U+rVV10 the least direct gap is only 0.68 eV, and under 1 eV VASP's response needs more k-points than we give it time for.", "The Born charges weren't repeated either, so only the lowest and highest transverse frequencies count as repeated.", "VASP calculated the vibrations at Γ from displacements in r²SCAN+U+rVV10, for the crystal as our DFT code relaxed it, in its magnetic order and averaged over that order's domains.", "Optical vibrations at Γ in cm⁻¹, each with the element that has the largest share of its kinetic energy: 79 (87% Te), 81 (90% Te), 134 (98% Te), 198 (70% V), 199 (75% V), 212 (97% V), 221 (87% V), 253 (90% V), 257 (72% V). In a polar crystal these are the transverse frequencies."]}], "notes_on_the_results": {"notes": ["In r²SCAN+rVV10 the gap is under 0.3 eV, so the crystal was relaxed again in r²SCAN+U+rVV10, with a U of 1 eV on V. These results are for that crystal, and the structure that is given is the one from which it began. The new cell is 12.6% larger, with the space group Aem2, and its gap on the k-mesh is 0.61 eV. Any axes, sites and symmetries in these results are that group's.", "Perturbation theory here doesn't take r²SCAN with spin, so the electronic permittivity is PBEsol+U's, on the same structure. HSE06 gave no electronic permittivity. The response to a field didn't converge with the k-points of our usual mesh, and no finer one was run. So PBEsol stood in for HSE06, with a U of 2.4 eV on V. In our tests PBEsol+U's value was 8 to 34% above HSE06's in seven magnets, and 81% in one with a narrow gap, so it doesn't compare well with another crystal's in HSE06.", "Light that passes straight through the layers has indices of 2.793 and 3.522, which differ by 0.729.", "For a field straight across the layers the static permittivity is 22.3. Of the 0.41 that the ions add to the mean permittivity, 0.23 comes from the vibration at 199 cm⁻¹ (kinetic energy 77% V and 23% Te) and 0.13 from that at 208 cm⁻¹ (95% V). The polar vibrations' mean frequency, weighted by what each adds and taken over inverse squares, is 204 cm⁻¹.", "The lowest optical vibration's kinetic energy is 88% Te and 12% V, and the highest one's 72% V and 28% Te.", "In r²SCAN+U+rVV10 the crystal relaxed again into space group Aem2, with a volume 13% larger than the given structure's. So the given structure's own values may differ.", "With so narrow a gap the electronic permittivity can be far off.", "A comparison in PBEsol, with a U of 2.4 eV on V, without dispersion forces, on the crystal relaxed again, gave no result. In PBEsol+U the crystal has no gap, so it screens a steady field completely. That relaxation, and any run in PBEsol with phonons or Berry phases, count in this record's times, but not in its values.", "The remaining notes are on the crystal's structure and ground state.", "The crystal's relaxation began in space group Pmmn with 4 atoms in the primitive cell, and ended within 0.03 Å of the higher symmetry of space group P4/nmm.", "The crystal lies 307 meV per atom above another structure of this formula, in space group P6_3/mmc.", "In its magnetic order, a distortion strains the crystal by up to 0.7%, which is averaged out in the structure that is given.", "Calculated moments can open a gap as narrow as this crystal's in one that is really a metal, as r²SCAN's do in TaSe₂, though a real gap may also be wider."]}, "run_times": {"this_property": ["Our DFT code, r²SCAN+U+rVV10 single point, 6 runs (8 atoms, spin-polarised): from 11 s (36 k-points, light settings) to 26 s (45 k-points) on 4 vCPUs (AMD EPYC), summing to 96 s.", "Our DFT code, r²SCAN+U+rVV10 single point (8 atoms, 256 k-points, spin-polarised): 20 s on 16 vCPUs (AMD EPYC).", "Our DFT code, r²SCAN+U+rVV10 search for the lowest filling of the orbitals, 2 runs (8 atoms, 16 k-points, spin-polarised, light settings): 15 to 17 s each on 4 vCPUs (AMD EPYC).", "Our DFT code, r²SCAN+U+rVV10 relaxation, 4 runs (8 atoms, spin-polarised): from 17 s (90 k-points, 7 steps) to 31 s (90 k-points, 9 steps) on 16 vCPUs (AMD EPYC), summing to 1.7 min.", "Our DFT code, r²SCAN+U+rVV10 single point with band energies, 2 runs (8 atoms, 180 k-points, spin-polarised): 17 s (bands at 10 k-points) and 42 s (bands at 181 k-points) on 16 vCPUs (AMD EPYC).", "Our DFT code, r²SCAN+U+rVV10 finite-difference Γ-point phonons with their ground state (8 atoms, 168 k-points, spin-polarised): 25 min on 16 vCPUs (AMD EPYC).", "Our DFT code, r²SCAN+U+rVV10 single point with Berry-phase polarisation, 13 runs (8 atoms, 7×7×7 k-mesh, spin-polarised): 2.3 to 4.5 min each on 16 vCPUs (AMD EPYC), summing to 51 min.", "Our DFT code, HSE06 single point (8 atoms, 32 k-points, spin-polarised): 20 min on 16 vCPUs (AMD EPYC).", "Our DFT code, HSE06 DFPT permittivity and Born charges with their ground state (8 atoms, 32 k-points, spin-polarised): 2.4 h on 32 vCPUs (AMD EPYC).", "Our DFT code, PBEsol+U single point, 13 runs (8 atoms, spin-polarised): from 6 s (32 k-points, light settings) to 30 s (168 k-points) on 4 vCPUs (AMD EPYC), summing to 3.4 min.", "Our DFT code, PBEsol+U search for the lowest filling of the orbitals, 3 runs (8 atoms, 16 k-points, spin-polarised, light settings): 9 to 20 s each on 4 vCPUs (AMD EPYC), summing to 40 s.", "Our DFT code, PBEsol+U single point with band energies, 3 runs (8 atoms, spin-polarised): from 19 s (432 k-points, bands at 30 k-points) to 31 s (168 k-points, bands at 181 k-points) on 16 vCPUs (AMD EPYC), summing to 75 s.", "Our DFT code, PBEsol+U single point with band energies, 2 runs (8 atoms, spin-polarised): 22 s (432 k-points, bands at 18 k-points) and 33 s (168 k-points, bands at 14 k-points) on 4 vCPUs (AMD EPYC).", "Our DFT code, PBEsol+U DFPT permittivity and Born charges with their ground state (8 atoms, 168 k-points, 384-point k-mesh for the field's response in a reduced basis, 960-point k-mesh for the sum of the electric susceptibility, spin-polarised): 6.3 min on 16 vCPUs (AMD EPYC).", "Our DFT code, PBEsol+U relaxation, 3 runs (8 atoms, spin-polarised): from 28 s (432 k-points, 4 steps) to 40 s (180 k-points, 6 steps) on 16 vCPUs (AMD EPYC), summing to 1.8 min.", "Together these used 105 vCPU-hours."]}}